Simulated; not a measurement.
{"material": "amorphous SiO₂/largely crystalline HfO₂ with an oxide layer of 50% Dy and 50% Zr, at 10.9×10¹⁴ cations/cm²", "family": "thinner and thicker dipole layers between amorphous silica and largely crystalline hafnia", "design": {"dopant": "Dy", "codopant": "Zr", "share": 50, "cations": 12}, "added_cations_1e14_per_cm2": {"Dy": 5.44, "Zr": 5.44}, "method": "Learned potentials made this structure. NEP89 quenched the two films, and PET-MAD relaxed them, and then, with every mass set to 25 u, melted the middle of the stack at 5000 K, held it at 3200 K for 4.5 ps, cooled it to 1400 K in 9 ps and then to 100 K, and relaxed it. r²SCAN in our DFT code at 500 eV (PAW, Γ point, dipole correction) then relaxed it for up to 12 steps, towards 0.12 eV/Å. Atoms tagged 0 stayed where the potentials put them, and those tagged 2 moved as one body. The undoped stacks' and crystalline oxides' values were calculated beforehand in our DFT code, with the same PAW files. A threshold shift is the vacuum step of a blank, which is the same stack with a layer of HfO₂, less this stack's. The learned potential is poor for open 4f shells, so it melted Y in place of Dy, and only the DFT relaxation tells the two apart. There Dy is trivalent, with its 4f electrons held in the core, so their levels are left out of the gap. The blank's layer has as many cations as this one. What HSE06 adds to the blank is taken from a blank with eight. No cell was tested for whether bonds still join the silica to the hafnia.", "check_against_measurements": "At this dose the method failed its check. With La, Al and Y, mean shifts from the blank were 0.37 V off, where predicting no shift gives 0.29, though the three came out in the measured order. From the stack with no layer, which wasn't the check's zero, they were 0.20 V off. The measured values were interpolated or scaled from other doses, and the other elements and quantities are unchecked at this one. Measured with Dy alone, in other stacks: about −0.25 V from a 1 nm cap, of which an unknown share reached the interface (Van Elshocht et al., Journal of Vacuum Science and Technology B 27, 209, 2009). No measured shift was compared for Zr.", "limits": "There is no silicon channel, gate metal or fixed charge, and the layer was put at the interface by hand. The potentials have no explicit long-range electrostatics. PET-MAD's energies favour large dipoles more than r²SCAN's do, so it probably exaggerates differences between layers. The slab's free faces can set its gap. The melt's height is fixed by an assumed volume for each oxide, which the added thickness mostly repeats.", "note": "This is one small glass. Its step scatters from glass to glass by 0.6 to 1.2 V, depending on the layer, so only the mean of many is a prediction. A state's shares are as our DFT code divides it among the atoms, and another division would give other shares.", "caution": "Some of these results are doubtful; see the notes after them.", "zero_of_the_shifts": "The blank only adds HfO₂ to HfO₂, which should shift nothing, yet its vacuum step lies 0.41 ± 0.05 V from that of the stack with no layer, for an unknown cause. So the zero of these shifts is unsure by about that much, and those from the blank were mostly more negative than the measured ones. This layer's mean shift is negative from the blank and positive from the stack with no layer, so the calculation doesn't show which way it moves a threshold.", "threshold_shift_of_all_cells_V": {"mean": -0.297, "standard_error": 0.068, "cells": 128, "mean_from_the_stack_with_no_layer": 0.113}, "r2SCAN": {"vacuum_step_hafnia_less_silica_eV": -1.19, "slab_gap_eV": 3.821, "highest_filled_state_shares": {"O": 0.95, "Si": 0.0, "Hf": 0.0, "Zr": 0.01, "Dy": 0.03}, "lowest_empty_state_shares": {"O": 0.4, "Si": 0.0, "Hf": 0.59, "Zr": 0.01, "Dy": 0.0}, "threshold_shift_V": -0.36, "largest_force_left_eV_per_angstrom": 0.197, "dopants": {"Dy": {"effective_coordination_number": 5.47, "oxygen_bond_angstrom": 2.259, "share_of_its_oxygens_on_Si": 0.12, "share_of_its_oxygens_on_Hf": 0.52}, "Zr": {"effective_coordination_number": 5.42, "oxygen_bond_angstrom": 2.085, "share_of_its_oxygens_on_Si": 0.12, "share_of_its_oxygens_on_Hf": 0.54}}, "Si_O_Si_bridges": 47, "oxygens_on_one_Si": 3, "O_O_bonds": 0}, "structure_from_the_learned_potentials": {"cell_angstrom": [10.5, 10.5, 31.0], "elements": "O Si O Si O O O Si O O Si Si O O Si Si O Si O Si O O O O O O Si O O Si Si O Si O O O O O O O O O Si O Si Si Si Si O O O O O O O O Si Si O O O O Si Si O O Si O O O O Si O O Hf O Hf O O O O O O O Hf Hf O Hf O O O O O O O O O O O Hf O Hf O O O Hf Hf O Hf O Hf O O O O Hf O O O O O Hf Hf Hf O Hf O Hf O O O O O Hf Hf O Hf Hf Hf O Hf O Hf O Zr Dy O Dy Dy O Zr O O O O O O O O Dy O O O Zr O Zr Dy Zr O O O Dy O Zr O O O", "tags": "100110101110011100010110001110011100100000011001011110001000101100111110121121111111111222122111222222212111222122212121222111112221211222211122111111111111111111111111111111111", "positions_angstrom": [[6.289, 1.457, 12.416], [8.084, 5.656, 6.835], [2.458, 1.23, 8.031], [1.546, 1.188, 12.312], [4.178, 6.236, 10.168], [4.621, 7.228, 5.74], [2.562, 3.213, 10.035], [8.967, 0.831, 7.419], [4.028, 7.46, 12.446], [6.042, 8.629, 11.116], [2.841, 3.604, 11.568], [7.81, 8.662, 7.037], [7.625, 8.585, 8.67], [6.57, 6.819, 12.882], [3.212, 6.55, 11.437], [6.747, 9.388, 9.863], [8.011, 5.58, 8.464], [2.859, 3.557, 6.002], [8.404, 7.239, 6.508], [8.106, 6.576, 12.446], [5.014, 1.647, 7.478], [2.934, 3.09, 15.449], [2.851, 0.825, 13.198], [6.356, 9.006, 6.405], [0.539, 3.223, 8.2], [4.599, 8.04, 8.203], [5.76, 2.666, 11.404], [9.241, 4.346, 10.418], [8.568, 5.021, 12.86], [5.016, 5.669, 6.154], [3.93, 6.607, 8.63], [7.634, 0.087, 10.609], [1.236, 7.401, 9.445], [2.81, 5.123, 12.056], [9.648, 1.973, 6.471], [4.716, 5.544, 7.732], [1.246, 0.737, 10.747], [10.43, 6.488, 9.187], [6.643, 5.344, 6.07], [5.637, 10.237, 8.993], [2.336, 6.854, 8.388], [2.965, 3.714, 7.614], [6.07, 1.26, 8.625], [8.663, 2.262, 11.94], [5.53, 8.065, 12.603], [10.417, 3.417, 6.681], [4.815, 8.59, 6.674], [9.677, 9.238, 12.872], [9.85, 0.458, 8.714], [9.979, 9.492, 11.266], [8.408, 10.306, 13.131], [0.263, 1.145, 13.266], [1.828, 7.221, 10.948], [3.967, 4.629, 5.407], [7.546, 1.38, 7.978], [0.984, 8.976, 9.279], [7.808, 0.848, 12.056], [3.644, 0.997, 6.889], [3.87, 9.921, 6.459], [9.304, 4.615, 6.45], [4.315, 3.026, 12.023], [1.226, 3.705, 5.698], [9.035, 5.806, 9.691], [8.37, 3.851, 11.693], [8.76, 9.914, 6.632], [3.258, 1.998, 5.642], [0.2, 10.217, 9.966], [5.424, 9.042, 13.868], [5.767, 2.227, 9.875], [8.311, 6.702, 10.834], [1.68, 2.878, 12.393], [2.073, 2.758, 8.566], [2.965, 8.327, 15.742], [3.18, 9.034, 23.771], [8.416, 3.44, 20.07], [8.39, 7.57, 21.597], [1.428, 7.92, 24.056], [1.403, 7.603, 21.924], [6.721, 9.738, 20.062], [0.542, 0.713, 15.961], [10.201, 2.173, 19.968], [4.904, 5.009, 21.507], [4.936, 10.264, 21.704], [1.43, 5.072, 21.479], [3.199, 0.848, 21.616], [3.194, 6.164, 21.394], [3.117, 7.527, 19.938], [10.179, 0.007, 25.159], [8.427, 4.104, 25.585], [4.926, 4.104, 25.593], [4.93, 7.579, 21.93], [8.43, 1.299, 25.534], [1.43, 9.358, 25.583], [1.43, 10.271, 21.792], [8.449, 2.595, 17.908], [10.124, 4.706, 19.673], [10.178, 9.034, 23.77], [8.427, 9.356, 25.585], [4.928, 6.547, 25.536], [3.18, 5.254, 25.161], [10.175, 1.257, 23.575], [3.18, 0.004, 25.162], [1.425, 6.548, 25.528], [8.432, 2.368, 21.867], [1.424, 1.3, 25.532], [10.194, 0.894, 21.554], [10.146, 6.157, 21.373], [8.396, 5.028, 21.511], [6.678, 0.005, 25.162], [3.181, 3.784, 23.771], [8.426, 2.669, 24.059], [10.288, 10.034, 19.914], [6.674, 3.785, 23.772], [3.18, 1.258, 23.579], [4.929, 9.355, 25.589], [1.441, 3.451, 20.121], [6.673, 6.508, 23.58], [4.95, 2.332, 21.89], [6.676, 9.036, 23.769], [1.399, 2.384, 21.922], [10.178, 6.507, 23.575], [8.427, 7.92, 24.059], [6.677, 5.253, 25.163], [1.478, 8.834, 20.259], [5.976, 7.12, 19.692], [8.555, 8.912, 19.888], [6.118, 7.585, 16.565], [4.875, 8.84, 20.133], [1.431, 4.106, 25.585], [3.179, 6.508, 23.578], [4.932, 1.298, 25.538], [4.629, 2.379, 18.149], [8.429, 6.546, 25.529], [3.06, 4.086, 17.293], [6.611, 6.146, 21.383], [10.179, 3.782, 23.77], [4.928, 7.917, 24.06], [1.43, 2.669, 24.058], [10.179, 5.254, 25.158], [10.479, 7.42, 19.773], [6.734, 0.791, 21.521], [8.505, 10.302, 21.696], [4.927, 2.667, 24.062], [6.677, 1.259, 23.578], [4.917, 3.364, 20.072], [4.544, 1.74, 14.562], [4.813, 9.782, 18.163], [6.58, 1.155, 17.639], [8.093, 8.7, 16.517], [10.154, 3.418, 15.272], [1.053, 2.247, 14.806], [3.775, 0.448, 16.119], [6.707, 2.035, 19.922], [1.58, 9.941, 17.952], [1.732, 2.522, 18.086], [8.989, 7.747, 13.107], [10.277, 8.021, 16.512], [6.341, 2.446, 15.668], [3.174, 4.53, 19.626], [10.278, 1.012, 18.034], [8.207, 7.555, 18.436], [3.122, 2.05, 20.075], [6.578, 10.192, 16.03], [4.85, 9.055, 15.91], [0.368, 9.162, 13.937], [1.226, 9.196, 15.821], [8.15, 3.576, 15.956], [3.24, 0.704, 18.144], [6.713, 4.628, 19.644], [8.143, 5.438, 16.984], [4.826, 5.085, 17.404], [10.189, 6.211, 17.82], [8.475, 10.212, 18.042], [6.43, 6.109, 17.916], [3.143, 10.046, 19.986], [6.75, 3.93, 11.493], [1.585, 5.309, 17.321]]}, "structure_after_r2SCAN": {"cell_angstrom": [10.5, 10.5, 31.0], "elements": "O Si O Si O O O Si O O Si Si O O Si Si O Si O Si O O O O O O Si O O Si Si O Si O O O O O O O O O Si O Si Si Si Si O O O O O O O O Si Si O O O O Si Si O O Si O O O O Si O O Hf O Hf O O O O O O O Hf Hf O Hf O O O O O O O O O O O Hf O Hf O O O Hf Hf O Hf O Hf O O O O Hf O O O O O Hf Hf Hf O Hf O Hf O O O O O Hf Hf O Hf Hf Hf O Hf O Hf O Zr Dy O Dy Dy O Zr O O O O O O O O Dy O O O Zr O Zr Dy Zr O O O Dy O Zr O O O", "tags": "100110101110011100010110001110011100100000011001011110001000101100111110121121111111111222122111222222212111222122212121222111112221211222211122111111111111111111111111111111111", "positions_angstrom": [[6.324, 1.444, 12.356], [8.084, 5.656, 6.835], [2.458, 1.23, 8.031], [1.698, 0.903, 12.031], [4.11, 6.108, 10.143], [4.621, 7.228, 5.74], [2.508, 3.165, 10.056], [8.967, 0.831, 7.419], [4.045, 7.222, 12.419], [5.973, 8.525, 10.962], [2.789, 3.455, 11.614], [7.81, 8.662, 7.037], [7.625, 8.585, 8.67], [6.583, 6.86, 12.843], [3.138, 6.39, 11.42], [6.749, 9.38, 9.839], [8.011, 5.58, 8.464], [2.859, 3.557, 6.002], [8.404, 7.239, 6.508], [8.153, 6.711, 12.442], [5.014, 1.647, 7.478], [3.117, 2.306, 15.08], [3.077, 0.389, 12.597], [6.356, 9.006, 6.405], [0.539, 3.223, 8.2], [4.599, 8.04, 8.203], [5.768, 2.687, 11.392], [9.21, 4.382, 10.418], [8.606, 5.138, 12.837], [5.016, 5.669, 6.154], [3.93, 6.607, 8.63], [7.625, 0.056, 10.632], [1.236, 7.399, 9.442], [2.63, 4.986, 12.038], [9.648, 1.973, 6.471], [4.716, 5.544, 7.732], [1.236, 0.756, 10.49], [10.43, 6.488, 9.187], [6.643, 5.344, 6.07], [5.637, 10.237, 8.993], [2.336, 6.854, 8.388], [2.965, 3.714, 7.614], [6.07, 1.26, 8.625], [8.685, 2.335, 12.008], [5.472, 7.994, 12.43], [10.417, 3.417, 6.681], [4.815, 8.59, 6.674], [9.908, 9.404, 12.827], [9.85, 0.458, 8.714], [9.932, 9.472, 11.166], [8.548, 10.436, 13.151], [0.432, 0.529, 12.976], [1.818, 7.184, 10.94], [3.967, 4.629, 5.407], [7.546, 1.38, 7.978], [0.984, 8.976, 9.279], [7.868, 0.872, 12.037], [3.644, 0.997, 6.889], [3.87, 9.921, 6.459], [9.304, 4.615, 6.45], [4.311, 2.988, 11.977], [1.226, 3.705, 5.698], [9.029, 5.843, 9.693], [8.369, 3.932, 11.724], [8.76, 9.914, 6.632], [3.258, 1.998, 5.642], [0.161, 10.191, 9.896], [5.245, 9.106, 13.559], [5.822, 2.259, 9.859], [8.372, 6.797, 10.831], [1.724, 2.544, 12.427], [2.073, 2.758, 8.566], [3.095, 7.431, 15.342], [3.23, 8.004, 23.228], [8.483, 2.493, 19.562], [8.443, 6.573, 21.036], [1.478, 6.89, 23.514], [1.452, 6.603, 21.366], [6.766, 8.792, 19.51], [0.528, -0.059, 15.556], [10.271, 1.234, 19.474], [4.98, 4.039, 20.996], [4.988, 9.28, 21.186], [1.485, 4.088, 20.944], [3.238, -0.126, 21.077], [3.259, 5.178, 20.839], [3.193, 6.568, 19.399], [10.229, -1.023, 24.616], [8.477, 3.074, 25.042], [4.976, 3.074, 25.05], [4.979, 6.595, 21.381], [8.48, 0.268, 24.991], [1.48, 8.328, 25.04], [1.484, 9.272, 21.264], [8.531, 1.665, 17.44], [10.179, 3.763, 19.126], [10.228, 8.004, 23.227], [8.477, 8.326, 25.042], [4.978, 5.517, 24.993], [3.23, 4.224, 24.618], [10.225, 0.227, 23.032], [3.23, -1.027, 24.619], [1.475, 5.518, 24.985], [8.488, 1.362, 21.339], [1.474, 0.27, 24.989], [10.246, -0.097, 21.024], [10.207, 5.192, 20.804], [8.47, 4.037, 21.0], [6.728, -1.025, 24.619], [3.231, 2.754, 23.228], [8.476, 1.638, 23.516], [10.345, 9.067, 19.394], [6.724, 2.755, 23.229], [3.23, 0.227, 23.036], [4.979, 8.325, 25.046], [1.486, 2.506, 19.602], [6.723, 5.478, 23.037], [4.994, 1.332, 21.362], [6.726, 8.006, 23.226], [1.462, 1.385, 21.388], [10.228, 5.476, 23.032], [8.477, 6.89, 23.516], [6.727, 4.223, 24.62], [1.537, 7.863, 19.717], [6.084, 6.199, 19.167], [8.607, 7.955, 19.313], [6.222, 6.723, 16.012], [4.932, 7.882, 19.635], [1.481, 3.076, 25.042], [3.229, 5.477, 23.035], [4.982, 0.268, 24.995], [4.698, 1.516, 17.687], [8.479, 5.515, 24.986], [3.226, 3.289, 16.883], [6.694, 5.173, 20.839], [10.229, 2.752, 23.227], [4.978, 6.887, 23.517], [1.48, 1.638, 23.515], [10.229, 4.224, 24.615], [10.54, 6.46, 19.206], [6.797, -0.2, 20.988], [8.559, 9.306, 21.152], [4.977, 1.637, 23.519], [6.727, 0.229, 23.035], [5.013, 2.418, 19.596], [4.708, 0.796, 14.137], [4.855, 8.905, 17.649], [6.668, 0.274, 17.2], [8.21, 7.83, 15.908], [10.36, 2.834, 15.081], [1.219, 1.602, 14.715], [3.664, -0.384, 15.696], [6.772, 1.095, 19.424], [1.623, 9.076, 17.493], [1.792, 1.628, 17.538], [8.875, 7.953, 13.181], [10.419, 7.147, 15.998], [6.422, 1.528, 15.348], [3.26, 3.596, 19.14], [10.29, 0.065, 17.585], [8.302, 6.623, 17.828], [3.153, 1.115, 19.557], [6.678, 9.305, 15.635], [4.897, 8.265, 15.651], [0.654, 8.67, 13.583], [1.387, 8.374, 15.435], [8.256, 2.62, 15.501], [3.251, -0.114, 17.689], [6.785, 3.69, 19.128], [8.21, 4.479, 16.462], [4.946, 4.266, 16.878], [10.27, 5.271, 17.215], [8.54, 9.266, 17.555], [6.563, 5.257, 17.37], [3.203, 9.091, 19.46], [6.745, 3.955, 11.553], [1.736, 4.479, 16.904]]}, "notes_on_the_results": {"known_limit": "Where our DFT code holds a lanthanide's 4f shell in the core, it uses pslibrary's PAW files with an added f projector. That projector was set by agreement with VASP, so a repeat in VASP isn't wholly independent. "}, "run_times": ["melt and quench of 2 cells with the learned potential PET-MAD, 64 runs (177 atoms): 2,281 to 5,021 s each on 4 vCPUs (AMD EPYC, Intel Xeon).", "r²SCAN relaxation in our DFT code, 128 runs (177 atoms): 111 to 1,542 s each on 16 vCPUs (AMD EPYC, Intel Xeon).", "HSE06 single point in our DFT code, 4 runs (177 atoms): 526 to 774 s each on 16 vCPUs (AMD EPYC)."]}